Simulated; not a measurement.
{"formula": "CdF2·H2O", "space_group": "Cmc2_1", "property": "band gap", "method": {"name": "HSE06, without phonons or spin–orbit coupling, but for the values that name the coupling", "program": "dft", "known_error": "In our tests on crystals other than halides to which it gave 4 to 6 eV, HSE06 missed 14 measured band gaps by 0.4 eV on average, nearly always too narrow, and 28 edges of absorption by as much, either way."}, "notes": ["Coordinates of k are in the reciprocal axes of the conventional cell."], "structure": {"cell": {"a": 7.418, "b": 5.392, "c": 5.383}, "sites": [["Cd", "4a", 0, 0.2006, 0], ["O", "4a", 0, 0.3906, 0.3893], ["H", "8b", 0.1032, 0.3165, 0.4795], ["F", "8b", 0.1811, 0.1006, 0.668]], "relaxed_in": "r²SCAN+rVV10", "starting_structure": "a calculated one from the Alexandria database"}, "values": {"band_gap_eV": 5.34, "gap_type": "indirect", "valence_top_at": "zone-boundary point k = (1, 0, 0)", "conduction_bottom_at": "Γ", "least_direct_gap_eV": 5.55, "least_direct_gap_at": "Γ", "band_gap_with_spin_orbit_eV": 5.33}, "ground_state": {"method": "r²SCAN+rVV10", "program": "dft", "energy_above_hull_meV_per_atom": 52, "band_gap_eV": 3.99, "magnetic_order": "none"}, "notes_on_the_results": {"notes": ["The gap with spin–orbit coupling is HSE06's, less the 0.01 eV that the coupling takes from the gap in r²SCAN on this structure."]}, "run_times": {"this_property": ["HSE06 single point with band energies (12 atoms, 48 k-points, bands at 2 k-points): 12 s on 16 vCPUs (Intel Xeon).", "r²SCAN single point, 2 runs (12 atoms): 8 s (90 k-points) and 13 s (384 k-points) on 4 vCPUs (Intel Xeon).", "r²SCAN single point with band energies, 2 runs (12 atoms, 90 k-points): 7 s (bands at 14 k-points) and 17 s (bands at 106 k-points) on 4 vCPUs (Intel Xeon).", "r²SCAN+SOC single point with band energies (12 atoms, 90 k-points, with a search for the band edges over many further k-points): 26 s on 16 vCPUs (Intel Xeon).", "Together these used 13 vCPU-minutes.", "Of these, the runs added for a study of the band edges with spin–orbit coupling (methods run: r²SCAN, r²SCAN+SOC) used 9.9 vCPU-minutes.", "A calculation may also rest on runs that weren't added for it."]}}